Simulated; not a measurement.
{"formula": "BaCa3Cu", "space_group": "Pm-3m", "property": "magnetic ground state among collinear orders", "method": {"name": "r²SCAN", "program": "dft", "known_error": "On metals with no moment on V to Ni or in an f shell in our tests, it told rightly whether a magnet has a net moment or is an antiferromagnet in 4 of 7, gave moments to 7 of 18 that have no magnetic order, and made weak magnets' moments several times too large. Its competing phases and elements may have used any of our builds. Put on one zero, their energies agreed within 0.13 meV per atom in nine of ten, but about one magnetic run in fifty ended in another state."}, "notes": ["The moments are spins alone, and a site's is that within a sphere whose radius is about 0.4 of its atom's shortest bond.", "The polarisation is averaged over about 0.1 eV.", "r²SCAN can give a metal moments that are too large, or that the real one lacks, and can choose the wrong order."], "caution": "Some of these results are doubtful; see the notes after them.", "structure": {"cell": {"a": 5.846}, "sites": [["Ba", "1a", 0, 0, 0], ["Ca", "3c", 0, 0.5, 0.5], ["Cu", "1b", 0.5, 0.5, 0.5]], "relaxed_in": "r²SCAN", "starting_structure": "a calculated one from the Alexandria database"}, "values": {"magnetic_order": "ferromagnetic", "kind_of_order_is_decided_in_this_method": true, "net_moment_μB_per_formula_unit": 0.2, "magnetisation_T": 0.011, "site_moments_μB": {"Ba": 0.14}, "spin_polarisation_at_fermi_level_percent": 13, "list_of_orders": [{"order": "parallel spins", "energy_meV_per_magnetic_atom": 0}, {"order": "no moments", "energy_meV_per_magnetic_atom": 69}]}, "ground_state": {"method": "r²SCAN", "program": "dft", "energy_above_hull_meV_per_atom": 41}, "notes_on_the_results": {"notes": ["By their coarse meshes of k-points, the list's energies can be several meV off.", "This is the lowest state found from four collinear starts. The list's distances and energies, per Ba, are from rougher runs with fewer k-points, on the structure relaxed from parallel spins. With the two compared states relaxed and with the full k-points, the best other state lies 54 meV per Ba higher."]}}